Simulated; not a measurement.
{"formula": "Ti2FeGa", "space_group": "P4/mmm", "property": "optical response and colour of a metal", "method": {"name": "r²SCAN", "program": "dft", "known_error": "In our tests on 21 metals, its reflectance near 633 nm missed the measured one by 4 percentage points in the median, but by 19 to 28 in copper, TiN and AuAl₂, and in an earlier test by 38 in VN."}, "notes": ["The spectrum is that of independent particles, without local fields or spin–orbit coupling. The free electrons' damping isn't calculated, but taken as 0.1 eV. The transitions between bands are smeared by 0.1 eV, and their lifetimes, which would smooth peaks and dips, are left out.", "A reflectance is a flat surface's at normal incidence, and the colour is that of its mirror reflection in daylight. They and ε are means over polarisations. The film is free-standing and has that mean ε, and the sunlight is AM1.5G. The sphere is far smaller than the wavelength, and a value for a range is a mean over photon energy. The dip is the lowest clear local minimum from 390 to 750 nm, and its place is only rough.", "These are the figures of the magnetic order that is given, and can change much with that order. The plasma energy and colour can be far off if the moments are false.", "The lowest plasmon is taken as the first energy at which ε₁ rises through zero with an ε₂ under 2, or under 5 if that zero is sharp. The strongest peak of energy loss can lie far higher. Over 8 eV ε₁ often grazes zero, so the plasmon can be many eV wide, and another zero could have counted. Its energy hasn't been tested against measurement.", "The remaining notes are on the crystal's structure and ground state.", "r²SCAN puts the magnetic metals Cr, Fe and Co too low in energy beside many of their compounds, so one that has been made can seem unstable, most of all where that element is among its competing phases.", "r²SCAN can give a metal moments that are too large, or that the real one lacks, and can choose the wrong order."], "structure": {"cell": {"a": 3.1, "c": 6.088}, "sites": [["Ti", "2g", 0, 0, 0.2306], ["Fe", "1c", 0.5, 0.5, 0], ["Ga", "1d", 0.5, 0.5, 0.5]], "relaxed_in": "r²SCAN", "starting_structure": "a calculated one from the Alexandria database"}, "values": {"unscreened_plasma_energy_of_free_electrons_eV": 2.98, "least_unscreened_plasma_energy_over_polarisations_eV": 1.81, "polarisation_of_plasmon_and_onset": "across c", "lowest_plasmon_eV": 15.53, "interband_onset_eV": null, "reflectance_percent": {"450 nm": 50, "550 nm": 51, "633 nm": 53, "650 nm": 53}, "permittivity_at_633_nm": {"ε1": 4.9, "ε2": 23}, "dip_in_reflectance": {"wavelength_nm": 460, "reflectance_percent": 50}, "interband_ε2": {"0.5 eV": 47, "0.75 eV": 46, "1 eV": 30, "1.25 eV": 28, "1.5 eV": 25, "2 eV": 22, "3 eV": 21, "5 eV": 9.9}, "colour_CIELAB": {"L*": 77, "a*": 0, "b*": 1, "C*": 1}, "sunlight_absorbed_by_an_opaque_piece_percent": 45, "daylight_through_a_10_nm_film_percent": 20, "width_of_hyperbolic_range_eV": 0.0, "absorption_of_a_small_sphere_in_water_um2_per_um3": {"400 to 700 nm": 11, "700 to 1350 nm": 4.5}, "mean_interband_ε2_from_800_to_2500_nm": 35}, "ground_state": {"method": "r²SCAN", "program": "dft", "energy_above_hull_meV_per_atom": 31, "magnetic_order": "antiferromagnetic"}, "notes_on_the_results": {"notes": ["The free electrons' plasma energy is 2.98 eV (3.4 across c and 1.8 along c). The plasmon is given for light polarised across c, where the crystal conducts best. That polarisation's ε₁ first rises through zero at 0.51 eV, but with an ε₂ of 56 that is too damped to count as a plasmon. The lowest zero that is sharp, or has little loss, is the plasmon at 15.53 eV.", "For light polarised across c, the ε₂ of the transitions between bands is already over 1 at 0.3 eV, the lowest energy that is looked at, so no onset is given. A clear window, in which it stays under 1 just above the plasmon, is looked for only where the plasmon lies under 5 eV.", "At 633 nm, depending on the polarisation, it reflects 51% across c and 55% along c, a contrast of 4 points.", "The absorption of a small sphere of it in water has no strong, clear peak between 0.5 and 5 eV, but rises to 52 μm² per μm³ by 5 eV. The sphere's plasmon needs ε₁ near −3.5 and a small ε₂.", "From 3.08 eV to 3.36 eV, ε₁ is negative for one polarisation and positive for another, and that is the widest of several such stretches. But to count as hyperbolic it has to be larger in size than ε₂ in both, and no such range is 0.05 eV wide. Within that stretch it comes nearest at 3.22 eV, where ε is −2.0 + 17i across c and 2.1 + 17i along c."]}, "run_times": {"this_property": ["r²SCAN single point with independent-particle optics (8 atoms, 1,800 k-points, 900-point k-mesh for the optics, 122 bands, k·p interpolation between the k-points, spin-polarised): 59 s on 16 vCPUs (AMD EPYC)."]}}